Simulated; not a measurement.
{"formula": "NaErCl4", "space_group": "P2/c", "property": "lattice thermal conductivity", "of": {"temperature_K": 300}, "method": {"name": "the phonons' Boltzmann equation with three-phonon, four-phonon and isotope scattering, and wave-like tunnelling between branches, on forces from r²SCAN+rVV10", "program": "Our DFT code, phono3py 4.13 and FourPhonon 1.3, with our own scripts for the force constants", "known_error": "In our test of r²SCAN near 300 K on 7 crystals with such strongly damped phonons, it was typically a factor of 1.4 from the measured value, and mostly too low."}, "notes": ["The crystal is taken as perfectly ordered, and any mixing of its elements on one kind of site, as in a solid solution, would usually lower the conductivity, and greatly if their masses differ widely.", "The conductivity is a mean over directions, for the perfect lattice as it is at 0 K, whether or not that survives to this temperature.", "The force constants were fitted to the forces in 118 randomly displaced supercells, with Born charges found by perturbation theory in our DFT code with r²SCAN.", "The strongest bonds set the cubic forces' share, which says little of a loosely held atom.", "The carriers' medians are weighted by the heat that each mode carries, and that of the free path needn't be the product of the other two. These medians follow whichever modes still carry the heat, so more scattering can raise them.", "Branches are counted from the lowest at each wavevector.", "The phonons' mesh has 729 wavevectors, and a listed mode's share of the heat is that of all its equivalent wavevectors together. The modes nearest Γ also stand for the longer waves that the mesh misses, so their shares, and those of the lowest frequencies, depend on the mesh. The four-phonon rates are sampled at random, so the lifetime and share of a mode that is scattered mostly that way can be far off.", "Tunnelling between branches is in the conductivity, and is left out of the shares of the heat and of the medians.", "The 4f levels of Er, which scatter phonons and hold heat in a real crystal, are left out.", "An element's sites are numbered in the order in which the structure lists them.", "Wavevectors q are in the reciprocal axes of the conventional cell.", "Our tests of these vibrations against measurement had no crystal with a partly filled 4f shell in the core.", "The remaining notes are on the crystal's structure and ground state.", "Er is calculated as trivalent, with its 4f electrons held in the core, so their moment and levels are left out. Its PAW file is pslibrary's, regenerated with an added f projector that was set by agreement with VASP.", "The gap in r²SCAN+rVV10 is usually too narrow, but the 4f levels that are left out, above all Pr's and Tb's, can really lie inside a wide gap, and make the real one narrower still."], "caution": "Some of these results are doubtful; see the notes after them.", "values": {"conductivity_W_per_m_K": 0.97, "conductivity_by_axis_W_per_m_K": {"a": 0.85, "b": 0.9, "c": 1.2}, "principal_conductivities_W_per_m_K": [0.81, 0.9, 1.2], "isotopically_pure_conductivity_W_per_m_K": 0.98, "conductivity_in_100_nm_grains_W_per_m_K": 0.8, "conductivity_by_axis_within_one_100_nm_grain_W_per_m_K": {"a": 0.7, "b": 0.72, "c": 0.96}, "frequency_below_which_heat_is_carried_in_100_nm_grains_cm-1": {"50%": 31, "90%": 113}, "percent_of_heat_by_the_lowest_three_branches_in_100_nm_grains": 69, "lattice_thermal_diffusivity_mm2_per_s": 0.65, "isochoric_heat_capacity_MJ_per_m3_K": 1.5, "heat_carriers": {"median_free_path_nm": 18, "median_speed_km_per_s": 1.6, "median_lifetime_ps": 10, "percent_of_heat_capacity_that_carries_half_the_heat": 0.8}, "frequency_below_which_heat_is_carried_cm-1": {"50%": 26, "90%": 101}, "percent_of_heat_by_frequency_cm-1": {"0 to 20": 31, "20 to 40": 41, "40 to 60": 8, "60 to 80": 6, "80 to 100": 4, "100 to 120": 3, "120 to 140": 1, "140 to 160": 0, "160 to 180": 1, "180 to 200": 0, "over 200": 5}, "percent_of_heat_by_branch": {"1": 31, "2": 24, "3": 20, "4": 2, "5": 2, "6": 1, "7 to 36": 19}, "modes_that_carry_the_most_heat": [{"branch": 3, "at": "q = (0, 0, 1/9)", "equivalent_wavevectors": 2, "frequency_cm-1": 20, "speed_km_per_s": 3.7, "lifetime_ps": 26, "percent_of_heat": 3.0}, {"branch": 3, "at": "q = (0, 1/9, 0)", "equivalent_wavevectors": 2, "frequency_cm-1": 16, "speed_km_per_s": 3.1, "lifetime_ps": 36, "percent_of_heat": 2.5}, {"branch": 3, "at": "q = (1/9, 0, 0)", "equivalent_wavevectors": 2, "frequency_cm-1": 18, "speed_km_per_s": 3.1, "lifetime_ps": 26, "percent_of_heat": 2.3}, {"branch": 3, "at": "q = (0, 1/9, 1/9)", "equivalent_wavevectors": 4, "frequency_cm-1": 25, "speed_km_per_s": 3.2, "lifetime_ps": 16, "percent_of_heat": 2.2}, {"branch": 1, "at": "q = (0, 1/9, 1/9)", "equivalent_wavevectors": 4, "frequency_cm-1": 12, "speed_km_per_s": 1.8, "lifetime_ps": 46, "percent_of_heat": 2.1}, {"branch": 1, "at": "q = (0, 1/9, 0)", "equivalent_wavevectors": 2, "frequency_cm-1": 9, "speed_km_per_s": 1.7, "lifetime_ps": 96, "percent_of_heat": 2.1}, {"branch": 3, "at": "q = (1/9, 1/9, 0)", "equivalent_wavevectors": 4, "frequency_cm-1": 26, "speed_km_per_s": 3.1, "lifetime_ps": 12, "percent_of_heat": 1.7}, {"branch": 2, "at": "q = (0, 0, 1/9)", "equivalent_wavevectors": 2, "frequency_cm-1": 10, "speed_km_per_s": 1.8, "lifetime_ps": 56, "percent_of_heat": 1.5}], "heat_capacity_weighted_anharmonic_linewidth_percent_of_frequency": 5.7, "cubic_forces_at_classical_thermal_displacements_percent_of_harmonic": 26, "four_phonon_percent_of_heat_carrying_phonons_scattering": 18, "tunnelling_percent_of_conductivity": 19}, "structure": {"cell": {"a": 6.23, "b": 7.557, "c": 6.673, "beta": 91.43}, "sites": [["Na", "2e", 0, 0.1447, 0.25], ["Er", "2f", 0.5, 0.6568, 0.25], ["Cl", "4g", 0.2476, 0.1209, 0.59], ["Cl", "4g", 0.2693, 0.3958, 0.0699]], "relaxed_in": "r²SCAN+rVV10", "starting_structure": "a calculated one from the Materials Project"}, "ground_state": {"method": "r²SCAN+rVV10", "program": "our DFT code", "energy_above_hull_meV_per_atom": 3, "magnetic_order_without_4f_moments": "none"}, "notes_on_the_results": {"notes": ["The direction of the lowest principal value lies 18° from a.", "The conductivity would be 19% higher without four-phonon scattering, and unchanged in the relaxation-time approximation.", "Our own correction for the longest sound waves, which phono3py's mesh samples poorly, gives 11% of the conductivity.", "The grains' walls are taken to scatter every phonon. The conductivity in grains includes 0.18 W/(m K) of tunnelling, which was calculated again with the walls' scattering added to the modes' widths. The values by axis within one grain include tunnelling.", "Tunnelling isn't calculated again for the mean values without four-phonon scattering and with one isotope of each element, but is held at 0.18 W/(m K).", "By the fitted force constants, the lowest optical mode at Γ is 50 cm⁻¹, with 92% of its kinetic energy on Cl (68% on Cl1 and 24% on Cl2); and the lowest mode of the waves that double the cell, at q = (1/2, 1/2, 0), is 29 cm⁻¹, moving the atoms mostly along b, with 64% of its kinetic energy on Er and 30% on Cl (17% on Cl2 and 13% on Cl1). Under 40 cm⁻¹ the fit can be off by tens of cm⁻¹, and can hide a weak instability. A mode can be low because its atoms are heavy, so these shares needn't show which atom is held most loosely.", "At 300 K its phonons are strongly damped. Heat then also shifts their frequencies, which is left out, and can change the value by a third or more.", "A separate calculation of its harmonic spectrum, by frozen waves, found no imaginary mode at its own wavevectors."]}, "run_times": {"this_property": ["Drawing of randomly displaced supercells: 2 s on 4 vCPUs (AMD EPYC).", "Our DFT code, r²SCAN+rVV10 single point, 88 runs: from 9 s (60 atoms, 2 k-points) to 21 s (60 atoms, 2×2×2 k-mesh) on 16 vCPUs (AMD EPYC), summing to 17 min.", "Our DFT code, r²SCAN+rVV10 single point, 34 runs: from 14 s (48 atoms, 2 k-points) to 23 s (36 atoms, 4 k-points) on 4 vCPUs, summing to 9.8 min.", "Our DFT code, r²SCAN DFPT permittivity and Born charges with their ground state (12 atoms, 36 k-points, 4×4×4 k-mesh for the field's response in a reduced basis, 288-point k-mesh for the sum of the electric susceptibility): 91 s on 16 vCPUs (AMD EPYC).", "phono3py and FourPhonon, phonon Boltzmann transport with three-phonon scattering and randomly sampled four-phonon processes, after a fit of force constants to given forces (12 atoms, 729 three-phonon q-points): 8.9 min on 16 vCPUs (AMD EPYC).", "Together these used 8.0 vCPU-hours."]}}